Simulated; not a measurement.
{"formula": "KReCl6", "space_group": "F-43m", "property": "magnetic ground state among collinear orders", "method": {"name": "r²SCAN+rVV10", "program": "dft", "known_error": "On oxides and halides that come out as metals without a U in our tests, it told rightly whether a magnet has a net moment or is an antiferromagnet in 25 of 44, and gave moments to 32 of 38 that have no magnetic order. Its competing phases and elements may have used any of our builds. Put on one zero, their energies agreed within 0.13 meV per atom in nine of ten, but about one magnetic run in fifty ended in another state."}, "notes": ["The moments are spins alone, and a site's is that within a sphere whose radius is about 0.4 of its atom's shortest bond. That holds only a third to three quarters of a 4d or 5d ion's spin.", "The values with spin–orbit coupling rest on a further run, with no atom moved and the spins started along c. All the others leave it out.", "The polarisation is averaged over about 0.1 eV.", "Without a U, r²SCAN+rVV10 can turn an insulating oxide or halide with moments into a metal.", "The magnetic orders were compared without spin–orbit coupling, which is strong on Re, and can change which is lowest.", "r²SCAN+rVV10 can give a metal moments that are too large, or that the real one lacks, and can choose the wrong order."], "caution": "Some of these results are doubtful; see the notes after them.", "values": {"magnetic_order": "ferromagnetic", "kind_of_order_is_decided_in_this_method": true, "net_moment_μB_per_formula_unit": 2.0, "magnetisation_T": 0.11, "site_moments_μB": {"Re": 1.24}, "spin_polarisation_at_fermi_level_percent": 100, "whole_band_gap_of_the_insulating_spin_eV": 2.01, "with_spin_orbit": {"sizes_of_spin_moments_μB": {"Re": 1.19}, "net_spin_moment_μB_per_formula_unit": 1.94}, "without_it_on_the_same_k_points": {"sizes_of_spin_moments_μB": {"Re": 1.24}, "net_spin_moment_μB_per_formula_unit": 2.0}, "list_of_orders": [{"order": "parallel spins", "energy_meV_per_magnetic_atom": 0}, {"order": "spins opposed in 1/4 of the Re–Re pairs at 6.78 Å", "energy_meV_per_magnetic_atom": 19.3}, {"order": "spins opposed in half of the Re–Re pairs at 6.78 Å", "energy_meV_per_magnetic_atom": 46}, {"order": "spins opposed in 2/3 of the Re–Re pairs at 6.78 Å", "energy_meV_per_magnetic_atom": 79}]}, "structure": {"cell": {"a": 9.593}, "sites": [["K", "4a", 0, 0, 0], ["Re", "4c", 0.25, 0.25, 0.25], ["Cl", "24g", 0.0087, 0.25, 0.25]], "relaxed_in": "r²SCAN+rVV10", "starting_structure": "a calculated one, made by putting other elements into a structure from the Materials Project or the Crystallography Open Database and relaxing it with the learned potential PET-OMat"}, "ground_state": {"method": "r²SCAN+rVV10", "program": "dft", "energy_above_hull_meV_per_atom": 27}, "notes_on_the_results": {"notes": ["By their coarse meshes of k-points, the list's energies can be several meV off.", "Another structure of this formula, one from OQMD in space group C2/c, lies 27 meV per atom below the crystal.", "This is the lowest state found from nine collinear starts. The list's distances and energies, per Re, are from rougher runs with fewer k-points, on the structure relaxed from parallel spins. With the full k-points, and relaxed only where that promised a gain, the best other state of short period (spins opposed in half of the pairs at 6.78 Å) lies 48 meV per Re higher. An order that turns over less often, as with two layers up and two down, or unevenly, as with one spin in four, lies closer to parallel spins, at +19.6 meV per Re with the full k-points, but isn't counted as the best other state. The list leaves out the state without moments, which lies at +558.", "The Re ions lie on a symmetry axis and, by a rough count from the net moment, may have their d level partly filled. Uniform strains that split it led to no clearly lower state, but no run started from a Jahn–Teller distortion that alternates from ion to ion. So r²SCAN+rVV10 could have missed a gap that needs such a distortion, or an order of the orbitals or charges.", "It is a half-metal, with its gap in the minority spin."]}}